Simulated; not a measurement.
{"formula": "C14H12N4PbS2", "space_group": "Pc", "property": "refractive index and optical absorption", "method": {"name": "r²SCAN+rVV10 by independent particles, moved to HSE06's gap, without excitons, local fields, phonons or spin–orbit coupling", "program": "dft", "known_error": "In our tests on 54 crystals with direct gaps over 1.2 eV, it missed the refractive index measured below the gap by 3% on average, while Abbe numbers were about a quarter too high, and absorption near the edge was often only half the measured."}, "notes": ["Local fields would lower the index and the absorption most for light polarised perpendicular to its chains. If p, d or f levels of Pb form a band edge, spin–orbit coupling mixes them, which can brighten a weak or forbidden transition, though not one that parity forbids, and can shrink the spread between polarisations.", "Coordinates of k are in the reciprocal axes of the conventional cell.", "The remaining notes are on the crystal's structure and ground state.", "The gap in r²SCAN+rVV10 is typically 20 to 30% too narrow, by our tests."], "structure": {"cell": {"a": 11.221, "b": 5.608, "c": 14.122, "beta": 118.69}, "sites": [["Pb", "2a", 0.0051, 0.0929, 0.0067], ["C", "2a", 0.1537, 0.4352, 0.7065], ["C", "2a", 0.1479, 0.4552, 0.4426], ["C", "2a", 0.2519, 0.2956, 0.787], ["C", "2a", 0.313, 0.2977, 0.2152], ["C", "2a", 0.3873, 0.3678, 0.8361], ["C", "2a", 0.4176, 0.4244, 0.2974], ["C", "2a", 0.4933, 0.2362, 0.9318], ["C", "2a", 0.4833, 0.303, 0.0341], ["C", "2a", 0.5821, -0.0185, 0.1781], ["C", "2a", 0.5963, 0.195, 0.1337], ["C", "2a", 0.692, 0.1099, 0.7695], ["C", "2a", 0.7232, 0.3051, 0.1844], ["C", "2a", 0.8199, 0.4075, 0.5075], ["C", "2a", 0.828, 0.201, 0.2748], ["N", "2a", 0.0869, 0.3638, 0.9212], ["N", "2a", 0.1826, 0.3637, 0.1709], ["N", "2a", 0.8134, 0.0029, 0.8174], ["N", "2a", 0.8556, 0.4171, 0.9824], ["H", "2a", 0.0473, 0.3865, 0.6705], ["H", "2a", 0.2218, 0.1364, 0.8138], ["H", "2a", 0.3337, 0.1341, 0.1844], ["H", "2a", 0.3845, 0.2463, 0.0237], ["H", "2a", 0.4796, 0.0435, 0.9191], ["H", "2a", 0.5212, 0.3588, 0.3325], ["H", "2a", 0.4862, 0.1142, 0.6417], ["H", "2a", 0.4875, 0.4973, 0.0418], ["H", "2a", 0.5948, 0.2801, 0.9445], ["H", "2a", 0.6841, 0.2739, 0.8068], ["H", "2a", 0.7403, 0.4724, 0.1543], ["H", "2a", 0.9269, 0.2855, 0.3155], ["S", "2a", 0.2266, 0.2026, 0.4653], ["S", "2a", 0.7708, 0.1665, 0.5415]], "relaxed_in": "r²SCAN+rVV10", "starting_structure": "a measured one from the Crystallography Open Database"}, "values": {"refractive_index_at_long_wavelengths": 1.86, "electronic_permittivity": 3.46, "refractive_index_at_589_nm": 1.91, "refractive_index_at_589_nm_by_polarisation": {"at 4° from c": 1.76, "nearly perpendicular to the bc plane": 1.93, "along b": 2.04}, "birefringence_at_long_wavelengths": 0.25, "birefringence_at_589_nm": 0.279, "abbe_number": 22, "onset_of_direct_absorption_at_1_per_μm_eV": 4.19, "onset_above_band_gap_eV": 0.16, "onset_of_direct_absorption_at_10_per_μm_eV": 5.16, "direct_absorption_at_589_nm_per_μm": 0, "efficiency_of_an_ideal_solar_cell_0.5_μm_thick_by_direct_absorption_percent": 0.0}, "ground_state": {"method": "r²SCAN+rVV10", "program": "dft", "energy_above_hull_meV_per_atom": 222, "magnetic_order": "none"}, "notes_on_the_results": {"notes": ["Every transition is moved up by 0.78 eV, which makes the least direct gap 4.12 eV, as in HSE06. The band gap in HSE06 is 4.03 eV, and without phonons nothing is absorbed between the two.", "The transition across r²SCAN+rVV10's least direct gap, at the zone-boundary point k = (0.5, 0.5, 0), is weak: its Kane energy 2|p|²/m is 0.08 eV, as a mean over polarisations. That is summed over the 2 transitions within about 0.03 eV of the lowest. The first transition at that point whose mean Kane energy is 1 eV or more lies 1.19 eV higher.", "Some polarisation reaches 1 per μm at 4.14 eV, and at 4.40 eV all of them do, a spread of 0.26 eV. The first polarisation lies at 40° from a and the last at 11° from a, 29° apart. In between, the strongest absorption falls back to 1.3 per μm, at 4.31 eV.", "Up to 11 eV, the mean ε₂, smoothed, has peaks of 8.0 at 5.7 eV and 1.7 at 8.4 eV.", "Spin–orbit coupling, which is left out, narrows the band gap by 0.06 eV, but hardly changes the least direct one.", "The onsets share the error of HSE06's gap. In our tests on crystals other than halides to which it gave 4 to 6 eV, HSE06 missed 14 measured band gaps by 0.4 eV on average, nearly always too narrow, and 28 edges of absorption by as much, either way.", "The remaining notes are on the crystal's structure and ground state.", "Its volume ends 6% smaller than in the measured structure from which it began. The calculation leaves out thermal and zero-point expansion."]}, "run_times": {"this_property": ["HSE06 single point with band energies (66 atoms, 8 k-points, bands at 4 k-points): 55 s on 32 vCPUs (AMD EPYC).", "r²SCAN+rVV10 single point with independent-particle optics, 2 runs (66 atoms, 30 k-points): 59 s (1 k-point for the optics, 97 empty bands) and 12 min (176 empty bands) on 16 vCPUs (AMD EPYC).", "Together these used 4.1 vCPU-hours."]}}